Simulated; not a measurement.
{"formula": "Ge4TeSe3", "space_group": "R3m", "property": "core-level shift in X-ray photoemission", "of": {"line": "Se 3d", "reference": "2H-NbSe₂, in space group 194"}, "method": {"name": "r²SCAN without spin–orbit coupling, with a core electron taken out of one atom in a supercell of 32 atoms, and the valence electrons relaxed (ΔSCF). Our own script subtracts the reference crystal's result", "program": "VASP 6.6.1, with our DFT code and pydefect 0.10.1 for a charged supercell's images", "known_error": "In our tests on 31 lines of mostly covalent crystals with a gap and no oxygen or halogen, it missed the measured shifts by 0.3 eV on average, usually too high, and by about 0.9 in diamond, AlN and ZnS, while in ionic oxides most shifts were about 1 eV too high."}, "notes": ["The hole leaves the supercell charged. The screening part includes a correction of +0.08 eV for its periodic images, with the electrons' permittivity of 26.7 to 30.1 that our DFT code gives in r²SCAN.", "Counted from the valence band's top, as the known error's measurements of such crystals are too, a shift tells as much of that top as of the atom's charge. Counted from the Fermi level, as most spectra are, the line would lie higher by up to that top's real distance from the conduction band. The top is r²SCAN's, whose error differs between kinds of state, so a small shift between two crystals with unlike tops may be the functional's.", "If the valence band's top is mainly of the p states of Te, spin–orbit coupling would raise it, and the shift with it, by tenths of an eV.", "A positive shift is a higher binding energy than the reference's. The initial-state part is from the level's depth in the ground state, and the screening part is positive where the hole is screened less well than in the reference. Satellites, vibrations and surfaces are left out.", "The level's depth is from the crystal's own cell, and the screening part from two runs of the supercell with the same settings, with the hole and without. There the hole's atom is a species of its own, and the others may have softer PAW files.", "The reference was calculated at its measured structure.", "The remaining notes are on the crystal's structure and ground state.", "The ground state's two gaps alone don't show whether spin–orbit coupling has inverted the bands.", "With spin–orbit coupling a gap in r²SCAN+rVV10 is usually too narrow, unless the bands are inverted, so it needn't be nearer the real one than the gap without."], "caution": "The crystal's structure or ground state is in some doubt; see the notes after the results.", "values": {"binding_energy_from_the_valence_band_top_eV": 54.24, "binding_energy_shift_eV": 1.14, "initial_state_part_eV": 1.12, "screening_part_eV": 0.02, "counted_from": "the valence band's top", "reference_counted_from": "the Fermi level"}, "structure": {"cell": {"a": 7.955, "c": 10.702}, "sites": [["Ge", "3a", 0, 0, 0], ["Ge", "9b", 0.1599, 0.8401, 0.3338], ["Te", "3a", 0, 0, 0.5296], ["Se", "9b", 0.1672, 0.8328, 0.8763]], "relaxed_in": "r²SCAN+rVV10", "starting_structure": "an ordered model of a disordered alloy, made by putting other elements into a structure from the Materials Project or the Crystallography Open Database and relaxing it with the learned potential PET-OMat"}, "ground_state": {"method": "r²SCAN+rVV10", "program": "our DFT code", "energy_above_hull_meV_per_atom": 65, "magnetic_order": "none"}, "notes_on_the_results": {"notes": ["The remaining notes are on the crystal's structure and ground state.", "In r²SCAN+rVV10, a gap as narrow as this crystal's is often half the real one, or less."]}, "run_times": {"this_property": ["Our DFT code, r²SCAN DFPT permittivity and Born charges with their ground state (8 atoms, 196 k-points, 500-point k-mesh for the density and further k-points of its own for the field's response): 63 s on 16 vCPUs (AMD EPYC).", "pydefect, image-charge correction: 2 s on 4 vCPUs (AMD EPYC).", "Its runs, timed or not, include those on its reference."]}}